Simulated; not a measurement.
{"formula": "Zr4NiZn3", "space_group": "P4/mmm", "property": "a calculation that gave no result", "of": {"calculation": "magnetocrystalline anisotropy", "settings": {"functional": "r2SCAN", "self-consistent": false}}, "method": {"name": "magnetocrystalline anisotropy, for the crystal as relaxed in r²SCAN", "program": "dft"}, "notes": ["The remaining notes are on the crystal's structure and ground state.", "r²SCAN can give a metal moments that are too large, or that the real one lacks, and can choose the wrong order."], "structure": {"cell": {"a": 3.287, "c": 13.235}, "sites": [["Zr", "2g", 0, 0, 0.1172], ["Zr", "2g", 0, 0, 0.3724], ["Ni", "1c", 0.5, 0.5, 0], ["Zn", "1d", 0.5, 0.5, 0.5], ["Zn", "2h", 0.5, 0.5, 0.2451]], "relaxed_in": "r²SCAN", "starting_structure": "a calculated one from the Alexandria database"}, "ground_state": {"method": "r²SCAN", "program": "dft", "energy_above_hull_meV_per_atom": 50, "magnetic_order": "antiferromagnetic"}, "notes_on_the_results": {"notes": ["The anisotropy is not settled, since the spins' response to spin–orbit coupling could not be solved."]}, "run_times": {"this_calculation": ["r²SCAN single point with force-theorem magnetic anisotropy, stopped by an error (16 atoms, 162 k-points, spin-polarised): 61 s on 16 vCPUs (AMD EPYC)."]}}